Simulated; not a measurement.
{"material": "amorphous C₃₅Si₃₁H₁₈N₁₆ at 2.638 g/cm³", "nominal_atomic_percent": {"C": 35.0, "H": 18.0, "N": 16.0, "Si": 31.0}, "how_its_cells_were_made": "Learned potentials (NEPs) cooled 6 melts of about 114 atoms (starting temperature 3900 to 4000 K) at 8.6 to 35 K/ps, at the stated density. Of several coolings of each, the amorphous one of lowest energy was annealed by the learned potential PET-MAD. The amorphous ones were 6 from NEP89. VASP, in r²SCAN+rVV10 without spin, then relaxed each glass's atoms at 0 K. Springs hindered gas molecules from forming while it was hot. The density is an input. So fast a quench leaves far more dangling bonds than a real film has, and the composition may really crystallise or unmix.", "cell": "Number 3 of 6. One cell's values scatter about the glass's.", "atoms_in_the_cell": {"C": 41, "H": 21, "N": 19, "Si": 36}, "structure": {"method": "A learned potential's quench, last relaxed in r²SCAN+rVV10 by our DFT code.", "cubic_cell_side_angstrom": 10.407, "positions_angstrom": {"C": [[5.43, 1.27, 7.0], [2.49, 1.94, 5.87], [2.08, 4.5, 4.74], [2.62, 8.59, 0.96], [0.97, 2.07, 10.03], [9.75, 5.96, 6.29], [8.36, 6.29, 5.73], [1.1, 8.06, 4.34], [2.29, 7.39, 5.01], [0.18, 1.66, 7.06], [6.76, 9.3, 6.29], [10.26, 0.23, 4.29], [7.45, 7.38, 3.12], [4.95, 3.11, 4.03], [5.16, 0.69, 5.74], [6.26, 7.91, 10.28], [1.28, 9.33, 1.12], [4.71, 1.84, 9.99], [1.16, 5.49, 10.23], [6.85, 9.72, 7.71], [7.29, 8.89, 0.29], [9.84, 5.61, 3.08], [9.59, 9.92, 9.69], [8.08, 8.66, 3.78], [7.13, 10.24, 0.41], [6.17, 0.61, 8.02], [3.06, 7.72, 2.16], [9.32, 5.08, 1.99], [9.54, 8.76, 6.8], [2.43, 0.51, 8.93], [6.02, 10.01, 5.38], [3.0, 1.3, 3.02], [2.39, 1.55, 10.03], [3.56, 1.59, 0.39], [0.05, 8.37, 1.56], [4.57, 3.01, 9.09], [8.96, 6.76, 9.29], [3.88, 1.58, 1.84], [2.27, 6.41, 2.42], [9.06, 1.38, 7.33], [9.01, 4.37, 0.92]], "H": [[5.86, 7.43, 0.78], [2.64, 8.01, 0.03], [8.54, 1.39, 6.36], [3.29, 10.25, 9.0], [4.96, 6.92, 4.39], [4.77, 0.93, 1.89], [1.42, 10.02, 1.96], [9.86, 4.91, 6.56], [7.67, 7.32, 2.05], [5.94, 10.05, 2.6], [2.2, 2.04, 3.07], [0.14, 6.18, 5.58], [6.58, 8.91, 8.38], [4.12, 7.47, 2.01], [3.39, 9.37, 0.83], [1.07, 6.56, 0.08], [6.35, 7.4, 3.16], [5.38, 8.37, 9.8], [4.72, 8.11, 6.52], [2.53, 0.32, 3.04], [3.51, 3.1, 8.81]], "N": [[6.32, 3.09, 1.72], [1.24, 3.72, 2.08], [4.63, 5.98, 4.16], [7.24, 4.4, 3.89], [4.34, 4.4, 6.64], [10.13, 2.88, 4.3], [7.55, 2.44, 9.77], [7.57, 1.41, 3.75], [6.4, 5.06, 10.21], [4.06, 7.61, 7.12], [1.45, 7.06, 7.9], [7.05, 3.67, 7.26], [3.86, 4.43, 1.11], [1.78, 9.54, 6.54], [9.58, 3.88, 8.63], [9.5, 1.77, 1.78], [3.79, 5.76, 9.04], [1.81, 4.11, 7.8], [6.3, 6.25, 7.76]], "Si": [[6.34, 1.15, 9.79], [5.55, 4.7, 4.82], [0.62, 2.97, 8.33], [0.74, 4.11, 3.71], [2.43, 7.94, 6.72], [7.26, 3.72, 0.48], [8.8, 10.06, 7.96], [0.64, 7.15, 2.83], [2.9, 5.95, 4.13], [3.91, 1.65, 4.66], [4.63, 3.25, 2.16], [2.08, 5.61, 8.68], [4.62, 6.06, 7.57], [4.68, 4.64, 10.02], [2.21, 4.96, 1.32], [8.83, 0.36, 0.98], [1.89, 0.7, 7.18], [0.16, 2.87, 1.08], [8.14, 8.21, 5.67], [9.17, 8.27, 0.1], [6.71, 2.87, 3.41], [2.63, 3.78, 6.27], [0.38, 9.3, 5.48], [5.37, 3.11, 7.43], [0.89, 0.06, 9.98], [2.94, 8.76, 3.88], [6.86, 10.14, 3.75], [0.67, 1.78, 5.27], [7.0, 5.27, 6.5], [9.28, 1.58, 3.53], [9.51, 9.46, 2.85], [8.23, 2.84, 8.22], [9.78, 5.16, 9.78], [7.0, 6.46, 9.32], [8.14, 5.82, 3.96], [10.08, 7.18, 7.65]]}}, "density": {"method": "It's an input.", "g_per_cm3": 2.64}, "pressure": {"method": "The static pressure at that density, in r²SCAN+rVV10 by our DFT code.", "known_error": "It was within 1.5 GPa of VASP's in 19 films. It depends on the quench, and isn't a prediction of a deposited film's stress.", "gpa": 1.7}, "thermal_conductivity": {"method": "Calculated by the harmonic theory of Allen and Feldman, in r²SCAN+rVV10 without spin, by our plane-wave PAW DFT code. That relaxed the cell's atoms again at its volume, to 0.003 eV/Å, and found its force constants by perturbation theory, at 500 eV and the k-point (¼, ¼, ¼). They were interpolated to 4×4×4 wavevectors. The long-ranged forces of the Born charges are left out in this cell, where the filled and empty levels at that k-point, which may be a defect's, lie within 0.5 eV, and the levels there are smeared by 0.05 eV. A mode's diffusivity sums its couplings to the others by the heat flux, and we gave that sum's delta function a Gaussian's standard deviation of 1.9 meV, which is four spacings of the lower half of the modes. The modes have Bose–Einstein statistics, and the structure is frozen at every temperature. Anharmonicity, the long free paths of sound waves, any electrons' heat and a film's interfaces are left out.", "known_error": "It failed its check, and can read far too low. For 17 films of silicon nitride, silicon and carbon at room temperature, it gave a median 0.7 of the measured value, and 0.4 to 1.0 for eight in ten. It told them apart no better than one constant does. Hydrogenated silicon came out at a third of the measured value, and a bulk diamond-like carbon at under a tenth. Three carbon films read 0.8 to 1.5 at room temperature, and 0.4 to 0.9 at 100 K.", "cautions": ["Some of these results are doubtful; see the notes after them."], "at_300_k_w_per_m_k": 1.14, "along_x_y_and_z_at_300_k_w_per_m_k": [1.08, 1.14, 1.21], "by_temperature_w_per_m_k": {"100 K": 0.442, "150 K": 0.71, "200 K": 0.905, "250 K": 1.04, "300 K": 1.14, "400 K": 1.27, "500 K": 1.33, "600 K": 1.38}, "notes_on_the_results": {"cautions": ["In this cell, halving or doubling the Gaussian changes the value at 100 K by 20%."]}}, "run_times": ["r²SCAN+rVV10 relaxation, perturbation theory and Allen–Feldman sums in our DFT code (117 atoms): 530 s on 16 vCPUs (AMD EPYC)."]}